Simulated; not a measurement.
{"formula": "Ba2AuSn3", "space_group": "Fmmm", "property": "optical response and colour of a metal", "method": {"name": "r²SCAN", "program": "dft", "known_error": "In our tests on 21 metals, its reflectance near 633 nm missed the measured one by 4 percentage points in the median, but by 19 to 28 in copper, TiN and AuAl₂, and in an earlier test by 38 in VN."}, "notes": ["The spectrum is that of independent particles, without local fields or spin–orbit coupling. The free electrons' damping isn't calculated, but taken as 0.1 eV. The transitions between bands are smeared by 0.1 eV, and their lifetimes, which would smooth peaks and dips, are left out.", "A reflectance is a flat surface's at normal incidence, and the colour is that of its mirror reflection in daylight. They and ε are means over polarisations. The film is free-standing and has that mean ε, and the sunlight is AM1.5G. The sphere is far smaller than the wavelength, and a value for a range is a mean over photon energy. The dip is the lowest clear local minimum from 390 to 750 nm, and its place is only rough.", "The lowest plasmon is taken as the first energy at which ε₁ rises through zero with an ε₂ under 2, or under 5 if that zero is sharp. The strongest peak of energy loss can lie far higher. Over 8 eV ε₁ often grazes zero, so the plasmon can be many eV wide, and another zero could have counted. Its energy hasn't been tested against measurement."], "structure": {"cell": {"a": 9.613, "b": 10.168, "c": 16.61}, "sites": [["Ba", "8f", 0.25, 0.25, 0.25], ["Ba", "8h", 0, 0.2465, 0], ["Au", "8i", 0, 0, 0.3333], ["Sn", "8i", 0, 0, 0.171], ["Sn", "16n", 0.2424, 0, 0.4146]], "relaxed_in": "r²SCAN", "starting_structure": "a calculated one from the Open Quantum Materials Database"}, "values": {"unscreened_plasma_energy_of_free_electrons_eV": 1.61, "least_unscreened_plasma_energy_over_polarisations_eV": 1.05, "polarisation_of_plasmon_and_onset": "along a", "lowest_plasmon_eV": 10.55, "interband_onset_eV": null, "reflectance_percent": {"450 nm": 39, "550 nm": 45, "633 nm": 48, "650 nm": 48}, "permittivity_at_633_nm": {"ε1": 0.98, "ε2": 17}, "dip_in_reflectance": {"wavelength_nm": 460, "reflectance_percent": 39}, "interband_ε2": {"0.5 eV": 28, "0.75 eV": 22, "1 eV": 18, "1.25 eV": 16, "1.5 eV": 21, "2 eV": 16, "3 eV": 13, "5 eV": 5.9}, "colour_CIELAB": {"L*": 73, "a*": 1, "b*": 5, "C*": 6}, "sunlight_absorbed_by_an_opaque_piece_percent": 54, "daylight_through_a_10_nm_film_percent": 33, "width_of_hyperbolic_range_eV": 0.0, "absorption_of_a_small_sphere_in_water_um2_per_um3": {"400 to 700 nm": 14, "700 to 1350 nm": 5.1}, "mean_interband_ε2_from_800_to_2500_nm": 20}, "ground_state": {"method": "r²SCAN", "program": "dft", "energy_above_hull_meV_per_atom": 0, "magnetic_order": "none"}, "notes_on_the_results": {"notes": ["The free electrons' plasma energy is 1.61 eV (2.0 along a, 1.0 along b and 1.6 along c). The plasmon is given for light polarised along a, where the crystal conducts best. That polarisation's ε₁ first rises through zero at 0.32 eV, but with an ε₂ of 40 that is too damped to count as a plasmon. The lowest zero that is sharp, or has little loss, is the plasmon at 10.55 eV.", "Up to 8 eV, the mean ε₂ of the transitions between bands has a local peak of 22 at 1.6 eV. For light polarised along a, the ε₂ of the transitions between bands is already over 1 at 0.3 eV, the lowest energy that is looked at, so no onset is given. A clear window, in which it stays under 1 just above the plasmon, is looked for only where the plasmon lies under 5 eV.", "At 633 nm, by axis, ε is −1.9 + 22i along a, 7.9 + 5.5i along b and −3.1 + 23i along c. Depending on the polarisation, it reflects 57% along a, 28% along b and 58% along c, a contrast of 30 points.", "The absorption of a small sphere of it in water has no strong, clear peak between 0.5 and 5 eV, but rises to 83 μm² per μm³ by 5 eV. The sphere's plasmon needs ε₁ near −3.5 and a small ε₂.", "From 2.85 eV to 5.60 eV, ε₁ is negative for one polarisation and positive for another, and that is the widest of several such stretches. But to count as hyperbolic it has to be larger in size than ε₂ in both, and no such range is 0.05 eV wide. Within that stretch it comes nearest at 4.23 eV, where ε is −3.2 + 7.1i along a, 3.9 + 8.0i along b and −3.7 + 7.5i along c."]}, "run_times": {"this_property": ["r²SCAN single point with independent-particle optics (12 atoms, 189 k-points, 212 bands, k·p interpolation between the k-points): 5.5 min on 4 vCPUs (AMD EPYC)."]}}